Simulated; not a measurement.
{"formula": "CaMgZn2O4", "space_group": "I-42m", "property": "spin–orbit splittings at the band edges", "method": {"name": "r²SCAN with spin–orbit coupling", "program": "dft", "known_error": "In our tests on 11 semiconductors with no atom heavier than tellurium, r²SCAN's split-off energies were typically 5% under the measured ones (in Carrier and Wei, arXiv:cond-mat/0403409), while its gaps are usually too narrow, and its spin splittings have had only one test against measurement (Sakano et al., arXiv:1205.3005)."}, "notes": ["The bands, and so the gap, were made self-consistent with spin–orbit coupling, with no atom moved.", "Coordinates of k are in the reciprocal axes of the conventional cell.", "The remaining notes are on the crystal's structure and ground state.", "The gap of an oxide of Zn, Cd, In or tetravalent Sn in r²SCAN is often half the real one."], "structure": {"cell": {"a": 4.887, "c": 8.63}, "sites": [["Ca", "2a", 0, 0, 0], ["Mg", "2b", 0, 0, 0.5], ["Zn", "4d", 0, 0.5, 0.25], ["O", "8i", 0.227, 0.227, 0.3643]], "relaxed_in": "r²SCAN", "starting_structure": "a calculated one from the Alexandria database"}, "values": {"r²SCAN_gap_without_the_coupling_eV": 2.46, "r²SCAN_gap_with_the_coupling_eV": 2.46, "valence_top_at": "zone-boundary point k = (0.5, 0.5, 0)", "conduction_bottom_at": "Γ", "valence_spin_splitting_meV": 0, "valence_spin_splitting_coefficient_α_eV_Å": "under 0.05", "conduction_spin_splitting_meV": 0, "conduction_spin_splitting_coefficient_α_eV_Å": "under 0.05"}, "ground_state": {"method": "r²SCAN", "program": "dft", "energy_above_hull_meV_per_atom": 115, "magnetic_order": "none"}, "notes_on_the_results": {"notes": ["Without the coupling, neither edge is a threefold level that lies clear of the other bands, so no split-off energy is given.", "Spins at the valence edge: the band's two branches lie within 1 meV of each other. Near the zone-boundary point k = (0.5, 0.5, 0) they have no splitting that is linear in k, or one with a coefficient under 0.05 eV Å. The fit gives about 0.024, which is too small to be resolved here.", "Spins at the conduction edge: the band's two branches lie within 1 meV of each other. Near Γ they have no splitting that is linear in k, or one with a coefficient under 0.05 eV Å. The fit gives about 0.014, which is too small to be resolved here."]}, "run_times": {"this_property": ["r²SCAN+SOC single point with band energies (8 atoms, 5×5×5 k-mesh, with a search for the band edges over many further k-points): 11 s on 16 vCPUs (AMD EPYC)."]}}